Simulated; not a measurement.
{"formula": "HIO3", "space_group": "P2_12_12_1", "property": "Bader charges", "method": {"name": "r²SCAN+rVV10, with Bader's analysis of the density", "program": "our DFT code", "known_error": "In our tests on over 100 crystals, our DFT code's and VASP's mean charges of an element differed by 0.01 e in the median, and by about 0.3 e at most, in perchlorates, where our DFT code's match a calculation with all the electrons."}, "notes": ["A Bader charge is not an oxidation state: in a salt it's usually smaller, and in an alloy it also counts how the atoms share the space.", "Our own script averages the atoms' charges, and gives any maximum of the density on a bond between two like atoms of a non-metal or metalloid to those atoms.", "The values leave out spin–orbit coupling.", "The remaining notes are on the crystal's structure and ground state.", "The gap in r²SCAN+rVV10 is typically 20 to 30% too narrow, by our tests.", "With spin–orbit coupling a gap in r²SCAN+rVV10 is usually too narrow, so it needn't be nearer the real one than the gap without."], "structure": {"cell": {"a": 5.449, "b": 5.782, "c": 7.587}, "sites": [["H", "4a", 0.2411, 0.1755, 0.3678], ["I", "4a", 0.2102, 0.5916, 0.338], ["O", "4a", 0.0724, 0.9748, 0.2566], ["O", "4a", 0.1, 0.6657, 0.5538], ["O", "4a", 0.16, 0.6968, 0.9203]], "relaxed_in": "r²SCAN+rVV10", "starting_structure": "a measured one, of the deuterated compound, from the Crystallography Open Database"}, "values": {"mean_charges_e": {"H": 0.65, "I": 2.75, "O": -1.13}, "mean_basin_volumes_Å3": {"H": 1.5, "I": 15.1, "O": 14.4}}, "ground_state": {"method": "r²SCAN+rVV10", "program": "our DFT code", "energy_above_hull_meV_per_atom": 0, "magnetic_order": "none"}, "notes_on_the_results": {"notes": ["The remaining notes are on the crystal's structure and ground state.", "Its volume ends 5% smaller than in the measured structure from which it began. The calculation leaves out thermal and zero-point expansion."]}, "run_times": {"this_property": ["Our DFT code, r²SCAN+rVV10 single point with Bader charges (20 atoms, 160 k-points): 13 s on 16 vCPUs (AMD EPYC)."]}}